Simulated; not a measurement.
{"material": "amorphous SiO₂/largely crystalline HfO₂ with an oxide layer of 75% Gd and 25% Ra", "family": "dipole layers between amorphous silica and largely crystalline hafnia", "design": {"dopant": "Gd", "codopant": "Ra", "share": 25}, "added_cations_1e14_per_cm2": {"Gd": 5.44, "Ra": 1.81}, "method": "Learned potentials made this structure. NEP89 quenched the two films, and PET-MAD relaxed them, and then, with every mass set to 25 u, melted the middle of the stack at 5000 K, held it at 3200 K for 4.5 ps, cooled it to 1400 K in 9 ps and then to 100 K, and relaxed it. r²SCAN in VASP at 420 eV (PAW, Γ point, dipole correction) then relaxed it for up to 12 steps, towards 0.12 eV/Å. Atoms tagged 0 stayed where the potentials put them, and those tagged 2 moved as one body. A threshold shift is the vacuum step of a blank, which is the same stack with a layer of HfO₂, less this stack's. The learned potential is poor for open 4f shells, so it melted Y in place of Gd, and only the DFT relaxation tells the two apart. There Gd is trivalent, with its 4f electrons held in the core, so their levels are left out of the gap. Our DFT code has no PAW file of Eu, Gd or Yb with 4f in the core, so VASP calculated these cells. The undoped ones are our DFT code's.", "check_against_measurements": "This method missed its check: for six elements, differences between mean shifts were 0.32 V off, where 0.25 was allowed and predicting no change gives 0.44. That supports a large change's direction, and not its size. The other quantities are unchecked. Measured with Gd alone, in other stacks: about −0.35 V from a cap of unknown dose, though +0.11 V without the gate's silicon overlayer (Caraveo-Frescas et al., Applied Physics Letters, 2012). No measured shift was compared for Ra.", "limits": "There is no silicon channel, gate metal or fixed charge, and the layer was put at the interface by hand. The potentials have no explicit long-range electrostatics. PET-MAD's energies favour large dipoles more than r²SCAN's do, so it probably exaggerates differences between layers. The slab's free faces can set its gap. The melt's height is fixed by an assumed volume for each oxide, which the added thickness mostly repeats.", "note": "This is one small glass. Its step scatters from glass to glass by 0.6 to 1.2 V, depending on the layer, so only the mean of many is a prediction. A state's shares are of its weight inside VASP's PAW spheres, and another division would give other shares.", "zero_of_the_shifts": "The blank only adds HfO₂ to HfO₂, which should shift nothing, yet its vacuum step lies 0.26 ± 0.05 V from that of the stack with no layer, for an unknown cause. So the zero of these shifts is unsure by about that much, and those from the blank were mostly more negative than the measured ones.", "threshold_shift_of_all_cells_V": {"mean": -0.665, "standard_error": 0.073, "cells": 128, "mean_from_the_stack_with_no_layer": -0.4}, "r2SCAN": {"vacuum_step_hafnia_less_silica_eV": -0.737, "slab_gap_eV": 4.423, "highest_filled_state_shares": {"O": 0.95, "Si": 0.0, "Hf": 0.05, "Gd": 0.0, "Ra": 0.0}, "lowest_empty_state_shares": {"O": 0.15, "Si": 0.0, "Hf": 0.83, "Gd": 0.02, "Ra": 0.0}, "threshold_shift_V": -0.037, "largest_force_left_eV_per_angstrom": 0.127, "dopants": {"Gd": {"effective_coordination_number": 4.56, "oxygen_bond_angstrom": 2.264, "share_of_its_oxygens_on_Si": 0.38, "share_of_its_oxygens_on_Hf": 0.69}, "Ra": {"effective_coordination_number": 7.71, "oxygen_bond_angstrom": 2.893, "share_of_its_oxygens_on_Si": 0.5, "share_of_its_oxygens_on_Hf": 0.81}}, "Si_O_Si_bridges": 40, "oxygens_on_one_Si": 16, "O_O_bonds": 0}, "structure_from_the_learned_potentials": {"cell_angstrom": [10.5, 10.5, 30.0], "elements": "O O O O O O Si O O O O Si O Si O O O O O O Si Si O O O Si O O Si Si O O Si O O O Si Si O O O Si O Si O Si O O O O O Si Si Si O O Si Si O Si O Si O Si O O O Si O O O Si O O O Hf O O O Hf Hf Hf O O O Hf Hf O O O O O O O O O O O Hf O O Hf O Hf O Hf O O Hf Hf O O Hf O O Hf Hf Hf O O O O O Hf Hf Hf O O O O O O Hf O O O Hf Hf O O Hf Hf O O O Gd Gd Gd O Ra O Gd O O Gd O O O Ra Gd O O O", "tags": "1000110101101101010001000110101111010011010010111001100011011011001000101211222212112122121222211111122121122121211221122221211112122112111222121111111111111111111", "positions_angstrom": [[9.887, 5.522, 13.914], [0.661, 9.747, 8.399], [6.392, 0.08, 6.134], [7.056, 6.276, 8.024], [9.236, 0.806, 11.956], [6.902, 4.285, 10.083], [3.548, 4.322, 8.646], [0.89, 0.359, 13.484], [1.014, 5.761, 5.776], [4.446, 4.858, 12.631], [6.829, 0.337, 10.734], [2.032, 4.522, 6.075], [2.475, 8.441, 9.981], [6.581, 9.291, 10.177], [0.21, 8.219, 6.281], [8.63, 2.034, 9.693], [8.786, 9.761, 7.124], [3.578, 5.244, 9.983], [6.623, 9.384, 8.548], [3.448, 2.837, 9.293], [7.683, 5.137, 8.955], [7.774, 7.812, 15.66], [4.848, 4.446, 7.677], [6.923, 8.059, 6.199], [3.56, 4.6, 5.423], [10.402, 6.015, 9.717], [7.405, 2.632, 11.984], [0.083, 6.417, 8.188], [1.742, 9.826, 9.594], [8.781, 2.547, 8.149], [6.868, 7.01, 16.739], [1.863, 4.726, 12.076], [3.63, 8.466, 11.147], [7.934, 9.322, 16.292], [0.452, 0.403, 6.021], [0.882, 2.392, 11.77], [10.4, 6.648, 6.578], [6.131, 1.59, 6.702], [0.529, 4.495, 9.886], [3.412, 7.004, 11.875], [1.228, 3.154, 5.626], [0.568, 3.921, 11.397], [7.602, 1.926, 7.261], [0.953, 1.858, 6.587], [0.232, 6.962, 10.934], [5.069, 4.354, 6.07], [8.753, 5.871, 9.955], [7.692, 8.39, 10.864], [7.375, 5.348, 12.447], [2.431, 1.623, 7.197], [10.278, 2.245, 7.641], [0.38, 0.843, 12.059], [8.009, 1.369, 11.062], [3.51, 1.493, 8.389], [5.62, 2.829, 5.75], [5.017, 1.381, 7.855], [1.538, 1.604, 17.877], [7.789, 4.138, 11.467], [8.871, 6.285, 6.091], [3.325, 5.408, 11.593], [0.934, 10.448, 10.837], [7.275, 6.494, 6.432], [9.449, 4.057, 11.827], [10.41, 6.84, 14.656], [2.263, 4.556, 7.687], [8.531, 4.134, 8.017], [5.112, 8.694, 10.548], [10.399, 9.663, 6.954], [6.222, 5.468, 5.678], [3.064, 0.186, 9.198], [1.406, 6.911, 15.243], [7.186, 9.444, 7.013], [3.687, 8.89, 20.455], [4.009, 10.194, 24.564], [2.968, 7.284, 18.254], [9.487, 7.918, 20.429], [9.245, 2.548, 22.563], [7.505, 7.754, 24.519], [7.511, 10.197, 24.567], [5.756, 3.795, 24.147], [3.861, 0.558, 16.503], [7.508, 1.137, 23.042], [2.078, 1.622, 16.361], [1.021, 8.812, 20.063], [4.007, 2.501, 24.514], [2.275, 7.194, 20.286], [4.011, 6.382, 23.041], [9.258, 0.018, 22.753], [2.257, 5.204, 19.68], [4.006, 4.945, 24.572], [0.429, 6.462, 20.963], [2.251, 2.541, 22.562], [0.511, 4.941, 24.577], [9.253, 7.795, 22.561], [5.76, 0.018, 22.75], [9.672, 3.128, 19.528], [7.875, 1.348, 18.427], [6.33, 9.419, 19.403], [4.046, 5.238, 18.788], [7.533, 6.972, 20.636], [6.538, 4.588, 14.935], [5.761, 9.046, 24.139], [5.754, 2.545, 22.559], [5.779, 5.926, 13.79], [7.506, 4.946, 24.576], [2.377, 10.404, 20.412], [7.728, 4.388, 17.848], [0.501, 2.499, 24.517], [9.255, 3.796, 24.151], [7.522, 6.211, 18.457], [5.76, 5.266, 22.757], [4.558, 1.977, 15.44], [7.508, 6.385, 23.047], [4.109, 6.429, 20.929], [3.315, 9.49, 12.32], [2.262, 9.043, 24.14], [0.512, 6.379, 23.044], [9.221, 1.156, 20.036], [0.672, 1.131, 20.872], [2.267, 7.79, 22.555], [7.501, 2.503, 24.52], [4.015, 7.752, 24.512], [9.26, 5.269, 22.764], [3.978, 7.761, 16.527], [4.008, 1.132, 23.039], [9.07, 2.883, 17.462], [2.427, 0.276, 18.41], [9.303, 7.059, 18.647], [5.28, 3.754, 19.091], [0.517, 7.75, 24.511], [7.522, 1.242, 21.002], [2.26, 5.263, 22.754], [9.259, 9.048, 24.144], [2.831, 9.285, 15.799], [5.559, 6.669, 18.869], [0.509, 10.19, 24.57], [6.801, 10.255, 17.731], [5.538, 7.942, 20.466], [3.868, 1.135, 20.921], [2.256, 0.015, 22.751], [0.507, 1.131, 23.044], [2.257, 3.795, 24.147], [4.406, 6.92, 14.817], [5.761, 7.794, 22.555], [7.248, 7.487, 14.148], [5.817, 3.308, 16.671], [8.578, 3.774, 14.431], [1.058, 3.615, 20.516], [10.454, 1.222, 17.927], [0.229, 9.016, 17.256], [10.141, 3.645, 16.001], [1.895, 8.957, 13.758], [7.771, 2.418, 15.979], [5.284, 1.195, 17.884], [8.876, 7.202, 12.103], [1.98, 2.847, 18.75], [4.086, 4.946, 16.861], [9.131, 9.686, 19.615], [2.22, 4.04, 15.033], [5.689, 1.926, 20.093], [9.295, 7.185, 15.828], [10.297, 8.094, 13.603], [5.159, 9.362, 16.77]]}, "structure_after_r2SCAN": {"cell_angstrom": [10.5, 10.5, 30.0], "elements": "O O O O O O Si O O O O Si O Si O O O O O O Si Si O O O Si O O Si Si O O Si O O O Si Si O O O Si O Si O Si O O O O O Si Si Si O O Si Si O Si O Si O Si O O O Si O O O Si O O O Hf O O O Hf Hf Hf O O O Hf Hf O O O O O O O O O O O Hf O O Hf O Hf O Hf O O Hf Hf O O Hf O O Hf Hf Hf O O O O O Hf Hf Hf O O O O O O Hf O O O Hf Hf O O Hf Hf O O O Gd Gd Gd O Ra O Gd O O Gd O O O Ra Gd O O O", "tags": "1000110101101101010001000110101111010011010010111001100011011011001000101211222212112122121222211111122121122121211221122221211112122112111222121111111111111111111", "positions_angstrom": [[9.986, 5.149, 14.141], [0.661, 9.747, 8.399], [6.392, 0.08, 6.134], [7.056, 6.276, 8.024], [9.203, 0.673, 11.833], [6.921, 4.273, 10.096], [3.548, 4.322, 8.646], [0.811, 0.397, 13.406], [1.014, 5.761, 5.776], [4.425, 4.826, 12.541], [6.759, 0.286, 10.721], [2.032, 4.522, 6.075], [2.521, 8.384, 9.875], [6.576, 9.227, 10.177], [0.21, 8.219, 6.281], [8.592, 2.003, 9.672], [8.786, 9.761, 7.124], [3.539, 5.262, 9.962], [6.623, 9.384, 8.548], [3.448, 2.837, 9.293], [7.683, 5.137, 8.955], [7.649, 7.477, 15.762], [4.848, 4.446, 7.677], [6.923, 8.059, 6.199], [3.56, 4.6, 5.423], [10.388, 6.03, 9.713], [7.419, 2.544, 11.986], [0.083, 6.417, 8.188], [1.772, 9.775, 9.565], [8.781, 2.547, 8.149], [6.838, 6.53, 16.79], [1.82, 4.648, 12.039], [3.635, 8.398, 11.093], [7.623, 8.971, 16.415], [0.452, 0.403, 6.021], [0.789, 2.335, 11.577], [10.4, 6.648, 6.578], [6.131, 1.59, 6.702], [0.502, 4.502, 9.828], [3.27, 6.981, 11.864], [1.228, 3.154, 5.626], [0.527, 3.896, 11.324], [7.602, 1.926, 7.261], [0.953, 1.858, 6.587], [0.222, 6.954, 10.948], [5.069, 4.354, 6.07], [8.739, 5.91, 9.933], [7.714, 8.373, 10.892], [7.327, 5.21, 12.544], [2.431, 1.623, 7.197], [10.278, 2.245, 7.641], [0.33, 0.809, 11.947], [7.962, 1.298, 11.016], [3.51, 1.493, 8.389], [5.62, 2.829, 5.75], [5.017, 1.381, 7.855], [1.133, 1.243, 18.004], [7.764, 4.068, 11.501], [8.871, 6.285, 6.091], [3.26, 5.377, 11.577], [0.963, 10.312, 10.85], [7.275, 6.494, 6.432], [9.425, 4.09, 11.76], [10.439, 6.536, 14.8], [2.263, 4.556, 7.687], [8.531, 4.134, 8.017], [5.14, 8.535, 10.518], [10.399, 9.663, 6.954], [6.222, 5.468, 5.678], [3.064, 0.186, 9.198], [1.377, 6.576, 15.568], [7.186, 9.444, 7.013], [3.287, 8.513, 20.575], [3.6, 9.826, 24.616], [2.579, 7.002, 18.362], [9.086, 7.504, 20.51], [8.837, 2.18, 22.615], [7.097, 7.386, 24.571], [7.102, 9.829, 24.619], [5.348, 3.427, 24.199], [3.417, 0.156, 16.579], [7.099, 0.769, 23.094], [1.676, 1.287, 16.494], [0.621, 8.435, 20.175], [3.598, 2.133, 24.566], [1.876, 6.836, 20.35], [3.603, 6.014, 23.093], [8.85, -0.35, 22.805], [1.856, 4.882, 19.676], [3.597, 4.577, 24.624], [0.04, 6.055, 21.042], [1.843, 2.173, 22.614], [0.103, 4.573, 24.629], [8.845, 7.427, 22.613], [5.352, -0.35, 22.802], [9.219, 2.712, 19.592], [7.452, 0.864, 18.454], [5.9, 9.051, 19.5], [3.64, 4.982, 18.784], [7.144, 6.583, 20.74], [6.238, 4.353, 14.976], [5.352, 8.679, 24.191], [5.346, 2.177, 22.611], [5.646, 5.783, 13.856], [7.098, 4.578, 24.628], [1.972, 10.021, 20.512], [7.318, 3.94, 17.984], [0.093, 2.131, 24.569], [8.847, 3.428, 24.203], [7.181, 5.772, 18.571], [5.351, 4.898, 22.809], [4.082, 1.596, 15.48], [7.1, 6.017, 23.099], [3.709, 6.044, 20.97], [3.346, 9.493, 12.204], [1.853, 8.676, 24.192], [0.104, 6.011, 23.096], [8.796, 0.731, 20.092], [0.24, 0.716, 20.953], [1.859, 7.422, 22.607], [7.092, 2.135, 24.572], [3.607, 7.384, 24.564], [8.851, 4.901, 22.816], [3.267, 7.25, 16.406], [3.599, 0.764, 23.091], [8.625, 2.43, 17.557], [2.033, -0.095, 18.509], [8.953, 6.611, 18.759], [4.749, 3.38, 18.936], [0.108, 7.382, 24.563], [7.111, 0.888, 21.063], [1.851, 4.895, 22.806], [8.85, 8.68, 24.196], [2.381, 9.05, 15.72], [5.242, 6.283, 18.941], [0.101, 9.822, 24.622], [6.276, 9.767, 17.757], [5.132, 7.553, 20.522], [3.472, 0.749, 20.989], [1.848, -0.353, 22.803], [0.099, 0.763, 23.096], [1.849, 3.427, 24.199], [4.24, 6.773, 14.767], [5.352, 7.426, 22.607], [7.156, 7.241, 14.22], [5.41, 2.962, 16.636], [8.316, 3.547, 14.569], [0.589, 3.337, 20.603], [10.054, 0.836, 18.036], [-0.064, 8.692, 17.459], [9.765, 3.24, 16.176], [1.801, 8.971, 13.588], [7.368, 2.121, 15.988], [4.896, 0.79, 17.876], [8.828, 7.089, 12.157], [1.564, 2.46, 18.914], [3.638, 4.962, 16.82], [8.725, 9.265, 19.751], [1.854, 3.533, 15.049], [5.273, 1.559, 20.069], [9.226, 6.978, 15.834], [10.407, 7.734, 13.673], [4.622, 8.881, 16.859]]}, "run_times": ["melt and quench of 2 cells with the learned potential PET-MAD, 64 runs (163 atoms): 2,218 to 5,334 s each on 4 vCPUs (AMD EPYC, Intel Xeon).", "r²SCAN relaxation in VASP, 128 runs (163 atoms): 1,166 to 4,806 s each on 16 vCPUs (AMD EPYC, Intel Xeon).", "HSE06 single point in VASP, 4 runs (163 atoms): 1,309 to 2,585 s each on 16 vCPUs (AMD EPYC, Intel Xeon)."]}